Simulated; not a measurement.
{"formula": "Ca2MnTe3", "space_group": "Cmcm", "property": "effective masses", "method": {"name": "r²SCAN+rVV10 without spin–orbit coupling or phonons, as the bare bands' conductivity masses, averaged over each edge's carriers at 300 K", "program": "The DFT code and BoltzTraP2 26.3.1", "known_error": "We have no test on magnets, whose masses depend strongly on the functional."}, "notes": ["A carrier's mass is the harmonic mean over directions.", "The distance to the next band is the least at one k-point, among the states within 0.1 eV of the edge.", "The masses are averaged over magnetic domains.", "Spin–orbit coupling on its heavy atoms can change the masses markedly.", "The moments are held in their order, which a real crystal may have lost at 300 K. Another order, even of nearly the same energy, can halve or double a heavy mass.", "The remaining notes are on the crystal's structure and ground state.", "Without a U, the gap in r²SCAN+rVV10 of a compound with moments on an open d shell can be several times too narrow.", "With spin–orbit coupling a gap in r²SCAN+rVV10 is usually too narrow, so it needn't be nearer the real one than the gap without.", "r²SCAN+rVV10 can choose the wrong magnetic order, or give one to a crystal that really has none."], "caution": "The crystal's structure or ground state is in some doubt; see the notes after the results.", "structure": {"cell": {"a": 4.328, "b": 14.289, "c": 11.849}, "sites": [["Ca", "4a", 0, 0, 0], ["Ca", "4c", 0, 0.2351, 0.25], ["Mn", "4c", 0, 0.5241, 0.25], ["Te", "4c", 0, 0.9079, 0.25], ["Te", "8f", 0, 0.3545, 0.5767]], "relaxed_in": "r²SCAN+rVV10", "starting_structure": "a calculated one from the Open Quantum Materials Database"}, "values": {"electron_mass_mₑ": 0.59, "electron_masses_by_direction_mₑ": {"along a": 0.38, "along b": 0.79, "along c": 0.83}, "electron_density_of_states_mass_mₑ": 0.6, "effective_density_of_conduction_states_at_300_K_per_cm3": 1.2e+19, "distance_to_the_next_conduction_band_of_its_spin_eV": 0.24, "hole_mass_mₑ": 2.9, "hole_masses_by_direction_mₑ": {"along c": 1.6, "along b": 3.4, "along a": 9.3}, "hole_density_of_states_mass_mₑ": 4.7, "effective_density_of_valence_states_at_300_K_per_cm3": 2.5e+20, "distance_to_the_next_valence_band_of_its_spin_eV": 0.0}, "ground_state": {"method": "r²SCAN+rVV10", "program": "dft", "energy_above_hull_meV_per_atom": 83, "magnetic_order": "antiferromagnetic"}, "notes_on_the_results": {"notes": ["The magnetic cell is twice as large as the crystal's primitive cell. That folds the bands, so the next band can be the same one, brought from another wavevector.", "The remaining notes are on the crystal's structure and ground state.", "The ground state's band edges weren't searched for again with spin–orbit coupling, so its gap with that may be too wide."]}, "run_times": {"this_property": ["r²SCAN+rVV10 single point with band energies, 6 runs (24 atoms, 60 k-points, spin-polarised): from 30 s (bands at 1 k-point) to 3.8 min (bands at 253 k-points) on 16 vCPUs (AMD EPYC), summing to 15 min.", "BoltzTraP2, band interpolation and Boltzmann transport (24 atoms, 16 bands, 470 irreducible k-points): 8 s on 4 vCPUs (AMD EPYC).", "Together these used 4.1 vCPU-hours."]}}